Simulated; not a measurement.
{"formula": "Ba3Te2O9", "space_group": "P6_3/mmc", "property": "point defect", "of": {"defect": "Sb on Te's site"}, "method": {"name": "HSE06 supercell at one k-point, with the atoms held where r²SCAN left them after a search in PBEsol, and corrected for its size", "program": "VASP 6.6.1, with our DFT code for the band gap and the permittivities, and pydefect 0.10.1 for the correction", "known_error": "Only two deep acceptors' levels were checked, which were 0.06 and 0.13 eV deeper than measured; it binds localised holes less deeply than our study in r²SCAN, by up to 2 eV in the widest gaps."}, "notes": ["Charges from +1 to −1 were calculated, in a supercell of 84 atoms whose images lie 10.2 Å apart. There, at one mean-value k-point, away from Γ, VASP relaxed eight defect structures with PBEsol, and then, with r²SCAN, the best at each charge that the defect held. A relaxation stops, often at its first step in the second functional, once it is predicted to gain under 4 meV more in the first or 8 meV in the second, and that gain is counted. One that runs out of steps may have up to 50 meV left. The size correction (after Kumagai and Oba) uses a static permittivity of 15.2 to 17.3 by axis.", "VASP then ran HSE06 on four of the defect's structures and on the perfect cell, with the atoms held. Those are the states that were stable in r²SCAN or might become so, and the hybrid hasn't tested any other charge. The valence-band top is the perfect cell's highest level, moved by r²SCAN's step from its k-point to the true top, and the gap of 4.5 eV is HSE06's by our DFT code. These values leave out spin–orbit coupling, which hardly changes the ground state's gap.", "This Sb has no valence electron left to give once the defect's charge is −1, so at +1 the further holes are on the host's atoms, some of which may have formed a new bond. Only the nearest neighbours are listed, so longer bonds may be left out.", "The remaining notes are on the crystal's structure and ground state.", "The gap in r²SCAN is typically 20 to 30% too narrow, by our tests."], "caution": "Some of these results are doubtful; see the notes after them.", "values": {"host_band_gap_eV": 4.49, "stable_charges": [1, 0, -1], "further_charges_may_be_stable": true, "transition_levels": [{"charges": "+1/0", "above_valence_band_eV": 0.48, "below_conduction_band_eV": 4.01}, {"charges": "0/-1", "above_valence_band_eV": 0.9, "below_conduction_band_eV": 3.59}]}, "structure": {"cell": {"a": 5.88, "c": 14.359}, "sites": [["Ba", "2c", "1/3", "2/3", 0.25], ["Ba", "4f", "1/3", "2/3", 0.5608], ["Te", "4e", 0, 0, 0.1495], ["O", "6h", 0.8572, 0.7144, 0.25], ["O", "12k", 0.1634, 0.3268, 0.0911]], "relaxed_in": "r²SCAN", "starting_structure": "a measured one from the Crystallography Open Database"}, "ground_state": {"method": "r²SCAN", "program": "our DFT code", "energy_above_hull_meV_per_atom": 0, "magnetic_order": "none"}, "notes_on_the_results": {"notes": ["As the Fermi level rises through the gap, the defect's charge goes from +1 to 0, then −1. (+1/0) lies 0.48 eV above the valence-band top and 4.01 eV below the conduction-band bottom. (0/−1) lies 0.90 eV above the valence-band top and 3.59 eV below the conduction-band bottom.", "Counting from the valence-band top, the study from r²SCAN's energies, in the same gap, has (0/−1) at 1.32 eV. That study's energy at a charge of 0 isn't plain r²SCAN's, whose self-interaction tends to spread a carrier. The trapped hole's energy is taken from its orbital, as calculated in the same structure without that carrier.", "At a charge of −1, it has 6 O at 1.91 to 2.12 Å, where Te had 6 O at 1.86 to 2.05 Å. At a charge of 0, with one unpaired electron and 80% of the atoms' spin on one O, it has 6 O at 1.90 to 2.08 Å, where Te had 6 O at 1.86 to 2.05 Å. At a charge of +1, it has 6 O at 1.87 to 2.06 Å, where Te had 6 O at 1.86 to 2.05 Å, and lies 0.3 Å off the site, and 2 O atoms have moved 0.7 to 0.8 Å off their sites.", "At a charge of 0, HSE06 leaves a force of 0.7 eV/Å, net of any in the perfect cell, on an atom, so that state might gain up to some tenths of an eV by relaxing. With self-interaction taken out, the study in r²SCAN traps a hole 1.32 eV from the valence-band top, at a charge of 0. Methods can differ by half an eV or more on such a carrier, even on one structure.", "No starting structure put a second hole into the first one's distortion, so a state with two may lie lower than any here, which would deepen its level or add one.", "In the study in r²SCAN, the last hole at a charge of +1 is bound hardly more deeply, if at all, than one that traps itself in the perfect crystal, which gains 0.62 eV with its self-interaction avoided. So it may belong or pass to the host, and that charge may not be stable. HSE06 often makes so wide a gap too narrow, by a few tenths of an eV or, in the widest, by over 2 eV, so levels may lie further from one edge or both than is given, and one just inside the true gap may be missed."]}, "run_times": {"this_property": ["Our DFT code, HSE06 single point with band energies (28 atoms, 32 k-points, bands at 1 k-point): 1.8 min on 16 vCPUs (AMD EPYC).", "Our DFT code, r²SCAN single point with band energies (28 atoms, 50 k-points, bands at 4 k-points): 19 s on 4 vCPUs (AMD EPYC).", "Our DFT code, r²SCAN DFPT Γ-point phonons, permittivity and Born charges with their ground state (28 atoms, 32 k-points, further k-points of its own for the field's response): 91 s on 16 vCPUs (AMD EPYC).", "pydefect, finite-size charge corrections, 17 runs: 2 to 4 s each on 4 vCPUs, summing to 40 s.", "Its runs, timed or not, include those on the perfect crystal, and the semilocal search for the defect's structures."]}}